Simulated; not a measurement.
{"formula": "EuAg2SiSe4", "space_group": "I222", "property": "refractive index and optical absorption", "method": {"name": "r²SCAN+rVV10 by independent particles, moved to HSE06's gap, without excitons, local fields, phonons or spin–orbit coupling", "program": "dft", "known_error": "We have no test on magnets, and in our tests on 54 other crystals with direct gaps over 1.2 eV, it missed the refractive index measured below the gap by 3% on average."}, "notes": ["The onsets share the error of HSE06's gap. In our tests on three rock-salt chalcogenides of divalent europium, HSE06's gap was 1 to 1.5 eV narrower than the measured one, and we have no test on its other compounds.", "The remaining notes are on the crystal's structure and ground state.", "r²SCAN can make the volume of a compound of divalent Eu 5% too small.", "r²SCAN puts europium's filled 4f states too high, so the real gap may be much wider than r²SCAN's.", "r²SCAN+rVV10 can choose the wrong magnetic order, or give one to a crystal that really has none."], "caution": "Some of these results are doubtful; see the notes after them.", "structure": {"cell": {"a": 7.055, "b": 7.094, "c": 7.706}, "sites": [["Ag", "4i", 0, 0, 0.1919], ["Eu", "2b", 0.5, 0, 0], ["Si", "2d", 0, 0.5, 0], ["Se", "8k", 0.1914, 0.3133, 0.1647]], "relaxed_in": "r²SCAN+rVV10", "starting_structure": "a calculated one, made by putting other elements into a structure from the Materials Project or the Crystallography Open Database and relaxing it with the learned potential PET-OMat"}, "values": {"refractive_index_at_long_wavelengths": 2.74, "electronic_permittivity": 7.52, "refractive_index_at_589_nm": 2.92, "refractive_index_at_589_nm_by_polarisation": {"along a": 2.96, "along b": 3.06, "along c": 2.73}, "birefringence_at_long_wavelengths": 0.209, "birefringence_at_589_nm": 0.337, "abbe_number": null, "onset_of_direct_absorption_at_1_per_μm_eV": 1.54, "onset_above_band_gap_eV": 0.67, "onset_of_direct_absorption_at_10_per_μm_eV": 2.82, "direct_absorption_at_589_nm_per_μm": 0.99, "efficiency_of_an_ideal_solar_cell_0.5_μm_thick_by_direct_absorption_percent": 16.1}, "ground_state": {"method": "r²SCAN+rVV10", "program": "dft", "energy_above_hull_meV_per_atom": 36, "magnetic_order": "antiferromagnetic", "kind_of_order_is_decided_in_this_method": false}, "notes_on_the_results": {"notes": ["Every transition is moved up by 0.47 eV, which makes the least direct gap 0.87 eV, as in HSE06. That is also its band gap.", "The transition across r²SCAN+rVV10's least direct gap is forbidden or nearly so: its Kane energy 2|p|²/m is under 0.01 eV. The first transition at that point whose mean Kane energy is 1 eV or more lies 1.87 eV higher.", "Direct absorption that is under 1 per μm, but can still matter in a thick piece, begins at the least direct gap of 0.87 eV.", "Some polarisation reaches 1 per μm at 1.46 eV, and at 1.55 eV all of them do, a spread of 0.09 eV. By axis, it is first reached at 1.54 eV along a, 1.55 eV along b and 1.46 eV along c.", "Up to 8 eV, the mean ε₂, smoothed by 0.1 eV, has peaks of 1.8 at 1.7 eV, 10 at 4.8 eV and 8.8 at 5.7 eV.", "Light of 589 nm lies above the direct gap, so the index there is the real part of a complex one, which we haven't tested and which can change fast with the wavelength. The mean index rises by 0.3500 from 656 to 486 nm, for an Abbe number of 5.5, which doesn't count, since the crystal absorbs at or near those wavelengths.", "Sunlight (AM1.5G) offers 52.1 mA/cm² above the band gap of 0.87 eV, of which a film 500 nm thick on a mirror, with no reflection at its front, absorbs 30.6. With only the radiative loss of a perfect absorber with that gap, a film's efficiency would be 16.1%. That is as uncertain as the absorption near the edge.", "The shift exceeds the gap that it corrects, so the strength of the absorption near the edge is uncertain. Where that absorption is strong, the index is uncertain too, even at long wavelengths. In a magnet one shift for all transitions is crude, and those within an ion's own shell, which colour many such crystals, are missing. r²SCAN+rVV10 misplaces the f levels of Eu, so the transitions from or to them are unreliable.", "The remaining notes are on the crystal's structure and ground state.", "The magnetic order is undecided, since the lowest states are too close to rank with confidence."]}, "run_times": {"this_property": ["HSE06 single point with band energies, 2 runs (16 atoms, 3×3×3 k-mesh, bands at 9 k-points, spin-polarised): 95 s to 3.1 min each on 16 vCPUs (Intel Xeon).", "PBEsol+U single point, 2 runs (16 atoms, 8 k-points, spin-polarised): 7 s each on 4 vCPUs (AMD EPYC).", "PBEsol+U search for the lowest filling of the orbitals (16 atoms, 8 k-points, spin-polarised, light settings): 6 s on 4 vCPUs (AMD EPYC).", "r²SCAN+rVV10 single point with independent-particle optics (16 atoms, 96 k-points, 48-point k-mesh for the optics, 218 bands, k·p interpolation between the k-points, spin-polarised): 3.7 min on 16 vCPUs (Intel Xeon).", "r²SCAN+rVV10 single point with independent-particle optics (16 atoms, 96 k-points, 1 k-point for the optics, 45 empty bands, spin-polarised): 2.2 min on 16 vCPUs (Intel Xeon).", "Together these used 2.8 vCPU-hours."]}}